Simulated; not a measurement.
{"formula": "Ti6Ru7Al16", "space_group": "Fm-3m", "property": "orbital make-up of the electronic states", "method": {"name": "r²SCAN, with Löwdin's projections of the states", "program": "our DFT code", "known_error": "In our tests on 61 crystals, our DFT code and VASP agreed within 0.05 eV on a centre and 1 point on a share nine times in ten, but another choice of orbitals often changes a share by 10 to 60% of itself, and typically moves a centre by 0.1 eV, or by 0.3 for an early metal's d and 0.7 for a metal's p."}, "notes": ["Our DFT code projects the states on free atoms' orbitals, made orthogonal by Löwdin's method, and our own script averages over energy, so counts and shares are approximate.", "A shell's centre is the mean energy of the middle 80% of its filled states, over all its element's atoms, and its marks are the means around their 10% and 90% points. Its count includes its share of the bonds, so a formally empty shell has one too.", "Energies are from the Fermi level, and states are counted down to −12 eV, or −17 for Ti 3d and Al 3p. A shell may have gaps between its marks, so its centre is a mean and needn't be a level. Weight in a distant band can pull a mark far out, and the centre too.", "Densities of states are of both spins, and are converged to about 5%, except beside narrow peaks and in dips. Those at the Fermi level are averaged over about 0.1 eV, so beside a steep edge they take in its tail.", "The rest of the states lies in shells that aren't named, such as most elements' outer s, or in no orbital, as between the atoms. Most metals' empty p shells aren't projected on, so their neighbours' counts and shares take in part of that weight.", "The remaining notes are on the crystal's structure and ground state.", "r²SCAN can give a metal moments that are too large, or that the real one lacks, and can choose the wrong order."], "caution": "The crystal's structure or ground state is in some doubt; see the notes after the results.", "structure": {"cell": {"a": 12.073}, "sites": [["Ti", "24e", 0.2905, 0, 0], ["Ru", "4a", 0, 0, 0], ["Ru", "24d", 0, 0.25, 0.25], ["Al", "32f", 0.12, 0.12, 0.12], ["Al", "32f", 0.3414, 0.3414, 0.3414]], "relaxed_in": "r²SCAN", "starting_structure": "a calculated one from the Materials Project"}, "values": {"filled_shells": {"Ti 3d": {"electrons_per_atom": 2.9, "centre_eV": -1.47, "lower_mark_eV": -4.3, "upper_mark_eV": -0.2}, "Ru 4d": {"electrons_per_atom": 7.7, "centre_eV": -2.62, "lower_mark_eV": -4.9, "upper_mark_eV": -0.9}, "Al 3p": {"electrons_per_atom": 2.2, "centre_eV": -3.6, "lower_mark_eV": -7.3, "upper_mark_eV": -0.8}}, "states_at_the_fermi_level_per_eV_per_atom": 0.57, "mean_states_per_eV_per_atom_in_ranges_from_the_fermi_level": {"−1.5 to 0 eV": 0.68, "−0.3 to 0 eV": 0.58, "0 to 0.3 eV": 0.53, "0 to 1.5 eV": 0.66}, "shares_at_the_fermi_level_percent": {"Ti 3d": 44, "Ru 4d": 27, "Al 3p": 22, "the rest": 7}, "states_at_the_fermi_level_per_eV_per_atom_of_its_element": {"Ti 3d": 1.23, "Ru 4d": 0.63, "Al 3p": 0.23}}, "ground_state": {"method": "r²SCAN", "program": "our DFT code", "energy_above_hull_meV_per_atom": 97, "magnetic_order": "antiferromagnetic", "kind_of_order_is_decided_in_this_method": false}, "notes_on_the_results": {"notes": ["Within 1.5 eV of the Fermi level the density of states, per eV and atom and averaged over about 0.1 eV, is highest (0.94) at +0.50 eV. Within 1.5 eV of the Fermi level it is lowest (0.50) at +0.15 eV.", "The remaining notes are on the crystal's structure and ground state.", "The magnetic order is undecided, since the lowest states are too close to rank with confidence.", "In its magnetic order, a distortion strains the crystal by up to 0.2% and shifts atoms by up to 0.01 Å, which is averaged out in the structure that is given."]}, "run_times": {"this_property": ["Our DFT code, r²SCAN single point with density of states (58 atoms, 48 k-points, 384-point k-mesh for the density of states, spin-polarised): 5.3 min on 16 vCPUs (AMD EPYC)."]}}